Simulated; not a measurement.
{"formula": "K2ZrS4", "space_group": "Pbca", "property": "effective masses", "method": {"name": "r²SCAN+rVV10 without spin–orbit coupling or phonons, as the bare bands' conductivity masses, averaged over each edge's carriers at 300 K", "program": "The DFT code and BoltzTraP2 26.3.1"}, "notes": ["A carrier's mass is the harmonic mean over directions.", "The distance to the next band is the least at one k-point, among the states within 0.1 eV of the edge.", "The remaining notes are on the crystal's structure and ground state.", "The gap in r²SCAN+rVV10 is typically 20 to 30% too narrow, by our tests."], "caution": "Some of these results are doubtful; see the notes after them.", "values": {"electron_mass_mₑ": 6.6, "electron_masses_by_direction_mₑ": {"along b": 5.0, "along a": 5.3, "along c": 15}, "electron_density_of_states_mass_mₑ": 9.9, "effective_density_of_conduction_states_at_300_K_per_cm3": 7.9e+20, "conduction_bottom_at": "Γ", "distance_to_the_next_conduction_band_eV": 0.0, "hole_mass_mₑ": 2.0, "hole_masses_by_direction_mₑ": {"along a": 0.72, "along b": 20, "along c": 23}, "hole_density_of_states_mass_mₑ": 4.0, "effective_density_of_valence_states_at_300_K_per_cm3": 2e+20, "valence_top_at": "Γ", "distance_to_the_next_valence_band_eV": 0.0}, "structure": {"cell": {"a": 6.714, "b": 22.789, "c": 9.432}, "sites": [["K", "8c", 0.0619, 0.1972, 0.0659], ["K", "8c", 0.2053, 0.5317, 0.3563], ["Zr", "8c", 0.0551, 0.1323, 0.6698], ["S", "8c", 0.0698, 0.161, 0.4052], ["S", "8c", 0.116, 0.5884, 0.0519], ["S", "8c", 0.1302, 0.5662, 0.6639], ["S", "8c", 0.2087, 0.7071, 0.769]], "relaxed_in": "r²SCAN+rVV10", "starting_structure": "a calculated one from the Materials Project"}, "ground_state": {"method": "r²SCAN+rVV10", "program": "dft", "energy_above_hull_meV_per_atom": 0, "magnetic_order": "none"}, "notes_on_the_results": {"on_the_method": {"known_error": "We have no test on bands as narrow as its electrons', whose masses depend strongly on the functional, and whose real carriers often hop as small polarons, while in our tests the holes' masses of nine semiconductors were 13% off HSE06's."}}, "run_times": {"this_property": ["r²SCAN+rVV10 single point with band energies, 6 runs (56 atoms, 8 k-points): from 25 s (bands at 15 k-points) to 5.9 min (bands at 320 k-points) on 16 vCPUs (AMD EPYC), summing to 18 min.", "BoltzTraP2, band interpolation and Boltzmann transport (56 atoms, 21 bands, 431 irreducible k-points): 7 s on 4 vCPUs (Intel Xeon).", "Together these used 4.9 vCPU-hours."]}}